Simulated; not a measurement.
{"formula": "BiF3", "space_group": "Pnma", "property": "refractive index and optical absorption", "method": {"name": "r²SCAN with spin–orbit coupling, by independent particles, with the shift that would give HSE06's gap without the coupling, and without excitons, local fields or phonons", "program": "dft", "known_error": "In our tests it missed 15 measured gaps of compounds of Tl, Pb or Bi by 0.4 eV on average, mostly too low, and eight refractive indices were 4% too high."}, "notes": ["Each transition is smeared by 0.1 eV, which limits how well an onset is placed.", "The remaining notes are on the crystal's structure and ground state.", "A crystal with this formula and space group has been made, but this one began from another, predicted structure, and needn't have the same arrangement of atoms.", "Without spin–orbit coupling, the gap in r²SCAN of a compound of Pb, Bi or Po can be far wider than the real one, as it is in PbTe and Bi₂Te₃.", "With spin–orbit coupling a gap in r²SCAN is usually too narrow, so it needn't be nearer the real one than the gap without."], "values": {"refractive_index_at_long_wavelengths": 1.88, "electronic_permittivity": 3.54, "refractive_index_at_589_nm": 1.92, "refractive_index_at_589_nm_by_polarisation": {"along a": 1.95, "along b": 1.93, "along c": 1.89}, "birefringence_at_long_wavelengths": 0.061, "birefringence_at_589_nm": 0.062, "abbe_number": 29, "onset_of_direct_absorption_at_1_per_μm_eV": 5.13, "onset_above_band_gap_eV": 0.06, "onset_of_direct_absorption_at_10_per_μm_eV": 5.16, "direct_absorption_at_589_nm_per_μm": 0, "efficiency_of_an_ideal_solar_cell_0.5_μm_thick_by_direct_absorption_percent": 0.0}, "measured": ["Measured on BiF3 (phase not stated): refractive index 1.74 (at 589 nm).", "Measured on BiF3 (phase not stated): refractive index 1.64 (at 10000 nm).", "Measured on BiF3 (cubic, Fm-3m): refractive index 1.74 (at 589 nm)."], "structure": {"cell": {"a": 6.552, "b": 7.051, "c": 4.814}, "sites": [["Bi", "4c", 0.1369, 0.25, 0.0356], ["F", "4c", 0.4634, 0.25, 0.8759], ["F", "8d", 0.164, 0.5594, 0.8593]], "relaxed_in": "r²SCAN", "starting_structure": "a guess, made by putting other elements into a known structure and scaling its cell"}, "ground_state": {"method": "r²SCAN", "program": "dft", "energy_above_hull_meV_per_atom": 0, "magnetic_order": "none"}, "notes_on_the_results": {"notes": ["Every transition is moved up by 0.86 eV, which without the coupling would make the least direct gap 6.28 eV, as in HSE06. The coupling narrows r²SCAN's least direct gap by 1.14 eV, to 4.27 eV, which the shift makes 5.13 eV. It narrows r²SCAN's band gap by 1.10 eV, and the same change turns the 6.17 eV in HSE06 into 5.07 eV.", "All polarisations reach 1 per μm together, at 5.13 eV.", "Up to 12 eV, the mean ε₂, smoothed by 0.1 eV, has peaks of 4.9 at 5.7 eV, 5.4 at 8.1 eV and 3.6 at 9.9 eV.", "Without the coupling, by the same functional and shift, absorption would reach 1 per μm at 6.28 eV, which is 0.11 eV above its band gap of 6.17 eV; the spread between polarisations would be 0.12 eV; the index at 589 nm would be 1.86; the Abbe number would be 38.6; a film's efficiency would be 0.0%.", "The remaining notes are on the crystal's structure and ground state.", "The crystal's relaxation began in space group Pna2_1 with 16 atoms in the primitive cell, and ended within 0.03 Å of the higher symmetry of space group Pnma."]}, "run_times": {"this_property": ["r²SCAN single point (16 atoms, 48 k-points): 10 s on 4 vCPUs (AMD EPYC).", "HSE06 single point with band energies (16 atoms, 36 k-points, bands at 10 k-points): 23 s on 16 vCPUs (AMD EPYC).", "r²SCAN+SOC single point with band energies (16 atoms, 48 k-points, with a search for the band edges over many further k-points): 13 s on 16 vCPUs (AMD EPYC).", "r²SCAN+SOC single point with independent-particle optics (16 atoms, 128 k-points, 3,456-point k-mesh for the optics, 242 bands): 12 min on 16 vCPUs (AMD EPYC).", "r²SCAN single point with independent-particle optics (16 atoms, 128 k-points, 3,456-point k-mesh for the optics, 121 bands): 79 s on 16 vCPUs (AMD EPYC).", "r²SCAN single point with independent-particle optics (16 atoms, 72 k-points, 36-point k-mesh for the optics, 121 bands, k·p interpolation between the k-points): 41 s on 4 vCPUs (AMD EPYC).", "Together these used 3.7 vCPU-hours."]}}